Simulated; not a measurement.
{"series": "recombinative desorption, as the site's atoms change (reaction: Cl* + H* → HCl(g); crystal: Si₀.₇₅Ge₀.₂₅; face: (001)-2×1; cover of the other sites: H; site: the two atoms of one dimer; strain: that of growth on Si)", "what_changes": "the site's atoms", "about": "These values are gathered from the members' own records, and the series may have further members that aren't given here. A pair of members is compared in the methods that have both. The methods disagree on it if two put it in opposite orders, each by more than any stated margin, and it's otherwise too close to tell if one is within that margin. Signs are counted likewise. A percentage is null where the mean size is within the margin. Agreement between methods doesn't show that they're right.", "quantities": [{"quantity": "the barrier from the lowest earlier minimum on the surface to the saddle, in eV", "methods_and_checks": ["Plane-wave PAW DFT on slabs in the DFT code, with no zero-point terms. A learned potential proposed the structures, r²SCAN+rVV10 converged them, and any other method is a single point on those. This sort of step missed our check against measurements. Against 6 measured barriers to the desorption of H₂ from Si, Ge and diamond, and of HCl and HBr from Ge, with zero-point terms added and the lowest of our mechanisms for each, r²SCAN+rVV10 was off by 0.33 eV on average (15% of their mean size), and too high in 4. On the same structures the error was 0.34 eV (15%) in HSE06-D3(BJ), 0.43 eV (19%) in rev-vdW-DF2, 0.49 eV (21%) in RPBE. Of 8 differences over 0.3 eV between those cases, r²SCAN+rVV10 had the right sign in 8, and was off by 0.63 eV (39%) on average. Most of the references rest on desorption peaks with an assumed prefactor, and are uncertain by about 15%. The largest misses, on diamond, are each for one mechanism. RPBE has no dispersion term, so can put a state that dispersion binds, as it does a large adsorbed molecule, far too high. The methods' agreement is therefore also counted without it. A value “on a cluster” is a hybrid's on the slab, corrected to the named method on a cluster that is cut from it, and so isn't independent of that hybrid's."], "members": [{"member": "at the two atoms of one dimer (Ge–Cl and Ge–H)", "r²SCAN+rVV10": 1.87, "CCSD(T) on a cluster": 2.01, "HSE06-D3(BJ)": 1.84, "rev-vdW-DF2": 1.58, "RPBE": 1.59, "ωB97M-V": 2.03}, {"member": "at the two atoms of one dimer (Si–Cl and Ge–H)", "note": "The path rises with no saddle."}, {"member": "at the two atoms of one dimer (Si–Cl and Si–H)", "note": "Its own record lists a doubt. Its saddle is very loose, or another motion's.", "r²SCAN+rVV10": 2.81, "CCSD(T) on a cluster": 2.81, "HSE06-D3(BJ)": 2.71, "rev-vdW-DF2": 2.54, "RPBE": 2.49, "ωB97M-V": 2.85}], "agreement": {"margin": 0.03, "all methods but CCSD(T) on a cluster and RPBE": {"on_each_member's_sign": {"agree": 2, "disagree": 0}, "on_each_pair's_order": {"agree": 1, "disagree": 0}}, "all methods": {"on_each_member's_sign": {"agree": 2, "disagree": 0}, "on_each_pair's_order": {"agree": 1, "disagree": 0}}, "HSE06-D3(BJ) against r²SCAN+rVV10": {"on_each_member's_sign": {"agree": 2, "disagree": 0}, "on_each_pair's_order": {"agree": 1, "disagree": 0}, "mean_difference": -0.065, "mean_absolute_difference_as_percent_of_the_mean_size": 2.8, "mean_absolute_difference_in_changes_between_members_as_percent_of_their_mean_size": 7.4}, "rev-vdW-DF2 against r²SCAN+rVV10": {"on_each_member's_sign": {"agree": 2, "disagree": 0}, "on_each_pair's_order": {"agree": 1, "disagree": 0}, "mean_difference": -0.28, "mean_absolute_difference_as_percent_of_the_mean_size": 12.0, "mean_absolute_difference_in_changes_between_members_as_percent_of_their_mean_size": 2.1}, "ωB97M-V against r²SCAN+rVV10": {"on_each_member's_sign": {"agree": 2, "disagree": 0}, "on_each_pair's_order": {"agree": 1, "disagree": 0}, "mean_difference": 0.1, "mean_absolute_difference_as_percent_of_the_mean_size": 4.3, "mean_absolute_difference_in_changes_between_members_as_percent_of_their_mean_size": 12.8}, "CCSD(T) on a cluster against r²SCAN+rVV10": {"on_each_member's_sign": {"agree": 2, "disagree": 0}, "on_each_pair's_order": {"agree": 1, "disagree": 0}, "mean_difference": 0.07, "mean_absolute_difference_as_percent_of_the_mean_size": 3.0, "mean_absolute_difference_in_changes_between_members_as_percent_of_their_mean_size": 14.9}, "RPBE against r²SCAN+rVV10": {"on_each_member's_sign": {"agree": 2, "disagree": 0}, "on_each_pair's_order": {"agree": 1, "disagree": 0}, "mean_difference": -0.3, "mean_absolute_difference_as_percent_of_the_mean_size": 12.8, "mean_absolute_difference_in_changes_between_members_as_percent_of_their_mean_size": 4.3}}}, {"quantity": "the largest rise on the whole way from the reactants to the products, any desorption included, in eV", "methods_and_checks": ["Plane-wave PAW DFT on slabs in the DFT code, with no zero-point terms. A learned potential proposed the structures, r²SCAN+rVV10 converged them, and any other method is a single point on those. This sort of step missed our check against measurements. Against 6 measured barriers to the desorption of H₂ from Si, Ge and diamond, and of HCl and HBr from Ge, with zero-point terms added and the lowest of our mechanisms for each, r²SCAN+rVV10 was off by 0.33 eV on average (15% of their mean size), and too high in 4. On the same structures the error was 0.34 eV (15%) in HSE06-D3(BJ), 0.43 eV (19%) in rev-vdW-DF2, 0.49 eV (21%) in RPBE. Of 8 differences over 0.3 eV between those cases, r²SCAN+rVV10 had the right sign in 8, and was off by 0.63 eV (39%) on average. Most of the references rest on desorption peaks with an assumed prefactor, and are uncertain by about 15%. The largest misses, on diamond, are each for one mechanism. RPBE has no dispersion term, so can put a state that dispersion binds, as it does a large adsorbed molecule, far too high. The methods' agreement is therefore also counted without it. A value “on a cluster” is a hybrid's on the slab, corrected to the named method on a cluster that is cut from it, and so isn't independent of that hybrid's."], "members": [{"member": "at the two atoms of one dimer (Ge–Cl and Ge–H)", "r²SCAN+rVV10": 2.17, "CCSD(T) on a cluster": 2.15, "HSE06-D3(BJ)": 2.15, "rev-vdW-DF2": 1.83, "RPBE": 1.59, "ωB97M-V": 2.26}, {"member": "at the two atoms of one dimer (Si–Cl and Ge–H)", "note": "No saddle was found.", "r²SCAN+rVV10": 2.66, "CCSD(T) on a cluster": 2.66, "HSE06-D3(BJ)": 2.62, "rev-vdW-DF2": 2.32, "RPBE": 1.99, "ωB97M-V": 2.77}, {"member": "at the two atoms of one dimer (Si–Cl and Si–H)", "note": "Its own record lists a doubt.", "r²SCAN+rVV10": 3.04, "CCSD(T) on a cluster": 3.02, "HSE06-D3(BJ)": 2.98, "rev-vdW-DF2": 2.76, "RPBE": 2.5, "ωB97M-V": 3.15}], "agreement": {"margin": 0.03, "all methods but CCSD(T) on a cluster and RPBE": {"on_each_member's_sign": {"agree": 3, "disagree": 0}, "on_each_pair's_order": {"agree": 3, "disagree": 0}}, "all methods": {"on_each_member's_sign": {"agree": 3, "disagree": 0}, "on_each_pair's_order": {"agree": 3, "disagree": 0}}, "HSE06-D3(BJ) against r²SCAN+rVV10": {"on_each_member's_sign": {"agree": 3, "disagree": 0}, "on_each_pair's_order": {"agree": 3, "disagree": 0}, "mean_difference": -0.04, "mean_absolute_difference_as_percent_of_the_mean_size": 1.5, "mean_absolute_difference_in_changes_between_members_as_percent_of_their_mean_size": 4.6}, "rev-vdW-DF2 against r²SCAN+rVV10": {"on_each_member's_sign": {"agree": 3, "disagree": 0}, "on_each_pair's_order": {"agree": 3, "disagree": 0}, "mean_difference": -0.32, "mean_absolute_difference_as_percent_of_the_mean_size": 12.2, "mean_absolute_difference_in_changes_between_members_as_percent_of_their_mean_size": 6.9}, "ωB97M-V against r²SCAN+rVV10": {"on_each_member's_sign": {"agree": 3, "disagree": 0}, "on_each_pair's_order": {"agree": 3, "disagree": 0}, "mean_difference": 0.103, "mean_absolute_difference_as_percent_of_the_mean_size": 3.9, "mean_absolute_difference_in_changes_between_members_as_percent_of_their_mean_size": 2.3}, "CCSD(T) on a cluster against r²SCAN+rVV10": {"on_each_member's_sign": {"agree": 3, "disagree": 0}, "on_each_pair's_order": {"agree": 3, "disagree": 0}, "mean_difference": -0.0133, "mean_absolute_difference_as_percent_of_the_mean_size": 0.5, "mean_absolute_difference_in_changes_between_members_as_percent_of_their_mean_size": 2.3}, "RPBE against r²SCAN+rVV10": {"on_each_member's_sign": {"agree": 3, "disagree": 0}, "on_each_pair's_order": {"agree": 3, "disagree": 0}, "mean_difference": -0.597, "mean_absolute_difference_as_percent_of_the_mean_size": 22.7, "mean_absolute_difference_in_changes_between_members_as_percent_of_their_mean_size": 14.9}}}, {"quantity": "the reaction energy, in eV", "methods_and_checks": ["Plane-wave PAW DFT on slabs in the DFT code, with no zero-point terms. A learned potential proposed the structures, r²SCAN+rVV10 converged them, and any other method is a single point on those. This sort of step missed our check against measurements. Against 6 measured barriers to the desorption of H₂ from Si, Ge and diamond, and of HCl and HBr from Ge, with zero-point terms added and the lowest of our mechanisms for each, r²SCAN+rVV10 was off by 0.33 eV on average (15% of their mean size), and too high in 4. On the same structures the error was 0.34 eV (15%) in HSE06-D3(BJ), 0.43 eV (19%) in rev-vdW-DF2, 0.49 eV (21%) in RPBE. Of 8 differences over 0.3 eV between those cases, r²SCAN+rVV10 had the right sign in 8, and was off by 0.63 eV (39%) on average. Most of the references rest on desorption peaks with an assumed prefactor, and are uncertain by about 15%. The largest misses, on diamond, are each for one mechanism. RPBE has no dispersion term, so can put a state that dispersion binds, as it does a large adsorbed molecule, far too high. The methods' agreement is therefore also counted without it. A value “on a cluster” is a hybrid's on the slab, corrected to the named method on a cluster that is cut from it, and so isn't independent of that hybrid's."], "members": [{"member": "at the two atoms of one dimer (Ge–Cl and Ge–H)", "r²SCAN+rVV10": 2.17, "CCSD(T) on a cluster": 2.15, "HSE06-D3(BJ)": 2.15, "rev-vdW-DF2": 1.83, "RPBE": 1.52, "ωB97M-V": 2.26}, {"member": "at the two atoms of one dimer (Si–Cl and Ge–H)", "r²SCAN+rVV10": 2.66, "CCSD(T) on a cluster": 2.66, "HSE06-D3(BJ)": 2.62, "rev-vdW-DF2": 2.32, "RPBE": 1.99, "ωB97M-V": 2.77}, {"member": "at the two atoms of one dimer (Si–Cl and Si–H)", "note": "Its own record lists a doubt.", "r²SCAN+rVV10": 3.04, "CCSD(T) on a cluster": 3.02, "HSE06-D3(BJ)": 2.98, "rev-vdW-DF2": 2.76, "RPBE": 2.45, "ωB97M-V": 3.15}], "agreement": {"margin": 0.03, "all methods but CCSD(T) on a cluster and RPBE": {"on_each_member's_sign": {"agree": 3, "disagree": 0}, "on_each_pair's_order": {"agree": 3, "disagree": 0}}, "all methods": {"on_each_member's_sign": {"agree": 3, "disagree": 0}, "on_each_pair's_order": {"agree": 3, "disagree": 0}}, "HSE06-D3(BJ) against r²SCAN+rVV10": {"on_each_member's_sign": {"agree": 3, "disagree": 0}, "on_each_pair's_order": {"agree": 3, "disagree": 0}, "mean_difference": -0.04, "mean_absolute_difference_as_percent_of_the_mean_size": 1.5, "mean_absolute_difference_in_changes_between_members_as_percent_of_their_mean_size": 4.6}, "rev-vdW-DF2 against r²SCAN+rVV10": {"on_each_member's_sign": {"agree": 3, "disagree": 0}, "on_each_pair's_order": {"agree": 3, "disagree": 0}, "mean_difference": -0.32, "mean_absolute_difference_as_percent_of_the_mean_size": 12.2, "mean_absolute_difference_in_changes_between_members_as_percent_of_their_mean_size": 6.9}, "ωB97M-V against r²SCAN+rVV10": {"on_each_member's_sign": {"agree": 3, "disagree": 0}, "on_each_pair's_order": {"agree": 3, "disagree": 0}, "mean_difference": 0.103, "mean_absolute_difference_as_percent_of_the_mean_size": 3.9, "mean_absolute_difference_in_changes_between_members_as_percent_of_their_mean_size": 2.3}, "CCSD(T) on a cluster against r²SCAN+rVV10": {"on_each_member's_sign": {"agree": 3, "disagree": 0}, "on_each_pair's_order": {"agree": 3, "disagree": 0}, "mean_difference": -0.0133, "mean_absolute_difference_as_percent_of_the_mean_size": 0.5, "mean_absolute_difference_in_changes_between_members_as_percent_of_their_mean_size": 2.3}, "RPBE against r²SCAN+rVV10": {"on_each_member's_sign": {"agree": 3, "disagree": 0}, "on_each_pair's_order": {"agree": 3, "disagree": 0}, "mean_difference": -0.637, "mean_absolute_difference_as_percent_of_the_mean_size": 24.3, "mean_absolute_difference_in_changes_between_members_as_percent_of_their_mean_size": 9.2}}}]}